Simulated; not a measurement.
{"formula": "SrTiO3", "space_group": "P4mm", "property": "Seebeck coefficient against doping and temperature", "of": {"carriers": "holes"}, "method": {"name": "Boltzmann equation at a constant relaxation time, on HSE06's bands with spin–orbit coupling, as our own script fitted them to its levels and r²SCAN's", "program": "The DFT code and BoltzTraP2 26.3.1"}, "notes": ["BoltzTraP2 interpolated the bands from 271 k-points that symmetry leaves distinct, and misses further points near the edges by about 1 meV.", "Each mass is that of one parabolic band with as many holes and the same conductivity or Seebeck coefficient.", "The values without an axis are for grains of all orientations side by side.", "While one sign of carrier conducts, the coefficient depends on how the relaxation time changes with energy, and not on its length. The second set of values has scattering in proportion to the density of states, which in doped crystals missed measurements by more, nearly always falling short, and sometimes had the wrong sign.", "Doping only moves the Fermi level in the static crystal's bands, which is crude at 10²¹ per cm³. Phonon drag and polarons are left out, and whether the crystal can be so doped or so heated isn't calculated.", "The remaining notes are on the crystal's structure and ground state.", "The gap in r²SCAN is typically 20 to 30% too narrow, by our tests."], "caution": "Some of these results are doubtful; see the notes after them.", "structure": {"cell": {"a": 3.904, "c": 3.922}, "sites": [["Sr", "1a", 0, 0, 0], ["Ti", "1b", 0.5, 0.5, 0.4965], ["O", "1b", 0.5, 0.5, 0.0161], ["O", "2c", 0.5, 0, 0.516]], "relaxed_in": "r²SCAN", "starting_structure": "a calculated one from the Open Quantum Materials Database"}, "values": {"net_doping_per_cm3": [1e+18, 1e+19, 1e+20, 1e+21], "seebeck_coefficient_microvolt_per_K": {"300 K": [669, 472, 286, 136], "600 K": [786, 588, 391, 204], "900 K": [835, 637, 439, 244]}, "seebeck_coefficient_with_scattering_by_density_of_states_microvolt_per_K": {"300 K": [550, 354, 174, 84], "600 K": [702, 505, 313, 159], "900 K": [782, 584, 388, 208]}, "seebeck_coefficient_by_axis_microvolt_per_K": {"a": {"300 K": [654, 457, 272, 127], "600 K": [774, 576, 380, 195], "900 K": [826, 628, 430, 237]}, "c": {"300 K": [764, 566, 367, 168], "600 K": [827, 628, 430, 228], "900 K": [859, 661, 462, 262]}}, "conductivity_over_relaxation_time_1e18_per_ohm_m_s": {"300 K": [0.017, 0.17, 1.7, 16], "600 K": [0.016, 0.16, 1.6, 16], "900 K": [0.015, 0.15, 1.5, 15]}, "conductivity_over_relaxation_time_by_axis_1e18_per_ohm_m_s": {"a": {"300 K": [0.022, 0.22, 2.1, 18], "600 K": [0.018, 0.18, 1.8, 17], "900 K": [0.017, 0.17, 1.7, 17]}, "c": {"300 K": [0.007, 0.071, 0.77, 11], "600 K": [0.011, 0.11, 1.1, 12], "900 K": [0.012, 0.12, 1.2, 13]}}, "fermi_level_below_the_valence_band_top_eV": {"300 K": [-0.12, -0.06, 0.0, 0.09], "600 K": [-0.32, -0.2, -0.08, 0.06], "900 K": [-0.54, -0.36, -0.18, 0.01]}, "conductivity_mass_in_electron_masses": {"300 K": [1.6, 1.7, 1.7, 1.8], "600 K": [1.8, 1.8, 1.8, 1.8], "900 K": [1.8, 1.8, 1.8, 1.8]}, "seebeck_mass_in_electron_masses": {"300 K": [3.9, 3.9, 4.2, 5.3], "600 K": [4.8, 4.8, 4.9, 5.0], "900 K": [4.7, 4.7, 4.7, 4.7]}, "highest_power_factor_over_relaxation_time_1e10_W_per_m_K2_s": {"300 K": 30, "600 K": 65, "900 K": 91}, "doping_at_that_power_factor_per_cm3": {"300 K": 1e+21, "600 K": 1e+21, "900 K": 1e+21}, "seebeck_coefficient_at_that_power_factor_microvolt_per_K": {"300 K": 136, "600 K": 204, "900 K": 244}, "gap_of_these_bands_eV": 3.35}, "ground_state": {"method": "r²SCAN", "program": "dft", "energy_above_hull_meV_per_atom": 0, "magnetic_order": "none"}, "notes_on_the_results": {"notes": ["The bands are r²SCAN's, corrected by a fit to HSE06's own levels at 66 k-points. Near the edges the fit misses a point that is left out of it by about 1 meV, on average.", "The bands have a gap of 3.35 eV, against a gap of 2.27 eV in r²SCAN with spin–orbit coupling.", "Within 0.3 eV of their top, the valence bands have maxima at A (one valley) and at A (one valley, shared by 2 bands, 0.04 eV lower). Valleys with a barrier of under 15 meV between them count as one.", "The highest power factor is sought among the dopings of 10¹⁷ to 10²¹ per cm³ that give the coefficient the carriers' own sign, and leave the Fermi level within 0.5 eV of the gap. At 300, 600 and 900 K it is still rising at one of those limits."], "on_the_method": {"known_error": "In our only tests with gaps over 1 eV in r²SCAN, on three oxides and TiCoSb, whose gaps reach 2.2 eV, it fell short of all 14 measured coefficients, typically by a third."}}, "run_times": {"this_property": ["r²SCAN+SOC single point with band energies, 4 runs (5 atoms, 128 k-points): from 7 s (bands at 2 k-points) to 16 s (bands at 70 k-points) on 4 vCPUs (AMD EPYC), summing to 48 s.", "r²SCAN+SOC single point with band energies (5 atoms, 128 k-points, bands at 183 k-points): 10 s on 16 vCPUs (AMD EPYC).", "Gaussian-process model of a hybrid's correction to the bands, 3 runs: 2 to 3 s each on 4 vCPUs (AMD EPYC), summing to 8 s.", "HSE06+SOC single point with band energies, 2 runs (5 atoms, 5×5×5 k-mesh, light settings): 33 s (bands at 28 k-points) and 42 s (bands at 20 k-points) on 16 vCPUs (AMD EPYC).", "BoltzTraP2, band interpolation and Boltzmann transport (5 atoms, 12 bands, 271 irreducible k-points): 14 s on 4 vCPUs (AMD EPYC).", "BoltzTraP2, band interpolation and search for valleys (5 atoms, 12 bands, 271 irreducible k-points): 8 s on 4 vCPUs (AMD EPYC).", "Together these used 28 vCPU-minutes."]}}